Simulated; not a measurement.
{"formula": "C8H8Br2CdN2S2", "space_group": "P-1", "property": "refractive index and optical absorption", "method": {"name": "r²SCAN+rVV10 by independent particles, moved to HSE06's gap, without excitons, local fields, phonons or spin–orbit coupling", "program": "dft", "known_error": "In our tests on 54 crystals with direct gaps over 1.2 eV, it missed the refractive index measured below the gap by 3% on average, while Abbe numbers were about a quarter too high, and absorption near the edge was often only half the measured."}, "notes": ["Local fields would lower the index and the absorption most for light polarised perpendicular to its chains.", "The onsets share the error of HSE06's gap. In our tests on 150 semiconductors to which it gave 1 to 4 eV, HSE06 missed the measured gap by 0.3 eV on average, and was up to about 1 eV too narrow in ionic ones.", "Coordinates of k are in the reciprocal axes of the conventional cell.", "The remaining notes are on the crystal's structure and ground state.", "The gap in r²SCAN+rVV10 is typically 20 to 30% too narrow, by our tests."], "structure": {"cell": {"a": 7.046, "b": 9.558, "c": 10.312, "alpha": 112.46, "beta": 105.51, "gamma": 93.35}, "sites": [["N", "2i", 0.2266, 0.3123, 0.2114], ["N", "2i", 0.2548, 0.1426, 0.9282], ["H", "2i", 0.0586, 0.5549, 0.3865], ["H", "2i", 0.2494, -0.0142, 0.5747], ["H", "2i", 0.2409, 0.5634, 0.5484], ["H", "2i", 0.2421, 0.8329, 1.0066], ["H", "2i", 0.2772, -0.0079, 0.2687], ["H", "2i", 0.1403, 0.149, 0.6523], ["H", "2i", 0.3132, 0.6172, 0.4187], ["H", "2i", 0.4021, 0.1664, 0.7047], ["Cd", "2i", 0.25, 0.409, 0.0267], ["C", "2i", 0.2102, 0.5375, 0.4315], ["C", "2i", 0.2304, 0.3766, 0.3499], ["C", "2i", 0.2447, 0.1598, 0.1687], ["C", "2i", 0.2627, 0.1069, 0.2767], ["C", "2i", 0.2487, 0.0704, 0.02], ["C", "2i", 0.2486, 0.9155, 0.9589], ["C", "2i", 0.2579, 0.0456, 0.7981], ["C", "2i", 0.2627, 0.0878, 0.6747], ["S", "2i", 0.2583, 0.2517, 0.4351], ["S", "2i", 0.256, 0.8605, 0.7834], ["Br", "2i", 0.1496, 0.6866, 0.1643], ["Br", "2i", 0.3445, 0.5103, 0.825]], "relaxed_in": "r²SCAN+rVV10", "starting_structure": "a measured one from the Crystallography Open Database"}, "values": {"refractive_index_at_long_wavelengths": 1.88, "electronic_permittivity": 3.54, "refractive_index_at_589_nm": 1.94, "refractive_index_at_589_nm_by_polarisation": {"nearly perpendicular to the bc plane": 1.73, "at 10° from b": 1.99, "at 32° from c": 2.08}, "birefringence_at_long_wavelengths": 0.305, "birefringence_at_589_nm": 0.352, "abbe_number": 21, "onset_of_direct_absorption_at_1_per_μm_eV": 3.83, "onset_above_band_gap_eV": 0.06, "onset_of_direct_absorption_at_10_per_μm_eV": 4.4, "direct_absorption_at_589_nm_per_μm": 0, "efficiency_of_an_ideal_solar_cell_0.5_μm_thick_by_direct_absorption_percent": 0.2}, "ground_state": {"method": "r²SCAN+rVV10", "program": "dft", "energy_above_hull_meV_per_atom": 222, "magnetic_order": "none"}, "notes_on_the_results": {"notes": ["Every transition is moved up by 0.72 eV, which makes the least direct gap 3.83 eV, as in HSE06. The band gap in HSE06 is 3.76 eV, and without phonons nothing is absorbed between the two.", "The transition across r²SCAN+rVV10's least direct gap, at the zone-boundary point k = (0.5, 0, 0), is weak: its Kane energy 2|p|²/m is 0.19 eV, as a mean over polarisations. The first transition at that point whose mean Kane energy is 1 eV or more lies 0.78 eV higher.", "Some polarisation reaches 1 per μm at 3.83 eV, and at 4.06 eV all of them do, a spread of 0.23 eV. The first polarisation lies at 39° from c and the last at 44° from a, 79° apart.", "Up to 11 eV, the mean ε₂, smoothed, has peaks of 2.9 at 4.9 eV, 3.3 at 6.0 eV, 3.0 at 7.8 eV and 3.5 at 9.9 eV."]}, "run_times": {"this_property": ["HSE06 single point with band energies (46 atoms, 12 k-points, bands at 7 k-points): 49 s on 32 vCPUs (AMD EPYC).", "r²SCAN+rVV10 single point with independent-particle optics, 2 runs (46 atoms, 36 k-points): 34 s (1 k-point for the optics, 71 empty bands) and 8.7 min (132 empty bands) on 16 vCPUs (AMD EPYC).", "Together these used 2.9 vCPU-hours."]}}